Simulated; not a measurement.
{"material": "amorphous Ta₀.₇Ga₀.₃O₂.₂ on Si", "family": "amorphous insulators on silicon, germanium and other cubic channels", "design": {"channel": "Si", "host": "Ta", "guest": "Ga", "share": 0.3, "nitrogen": 0}, "what": "one periodic stack of amorphous Ta₀.₇Ga₀.₃O₂.₂ and Si(001), with two interfaces", "formula": "Ga11Ta25O95Si88", "method": "A stack is periodic, with two abrupt interfaces on Si(001), and has no native oxide, interlayer, hydrogen or fixed charge. The insulator has just enough extra anions to take the electrons of the faces' cut bonds. The insulator was melted and quenched between the faces by the learned potential PET-MAD, with every mass set to 25 u, under restraints that keep the channel whole, its back bonds free of anions, the anions apart and the film unpolarised. Then r²SCAN relaxed it for up to about eight steps at one k-point, with the channel's inner planes held, and lined up the two sides by the potentials at their atoms. The insulator's edges are medians over 6 cells of the glass alone, which PET-MAD quenched and r²SCAN relaxed. They are from PBE0 with 1/ε∞ of exact exchange, in one snapshot of PET-MAD's zero-point and 300 K vibrations. The channel's edges are HSE06's at r²SCAN's lattice, with the valence edge raised as spin–orbit coupling raises r²SCAN's. The code is our DFT code, but for the channel's lattice and spin–orbit shift and the glass's ε∞, which are VASP's.", "check_against_measurements": {"summary": "This method failed its check, against internal photoemission from one group on 12 channels and photoemission from seven groups on silicon. Between channels, a change in the insulator's conduction edge over the channel's valence edge was 0.68 eV off (root mean square), where 0.5 was allowed and predicting no change gives 0.70. A change of insulator was 0.69 eV off for electrons, against 0.64, and 0.87 for holes, against 0.92. Without silica, both were about twice as far off as predicting no change. Against internal photoemission, the conduction edges of insulators other than silica lay 0.5 eV too low on silicon, on average, and 0.5 eV too high on germanium. Barriers for holes were 0.7 eV too high on average, and Al₂O₃'s and HfO₂'s on silicon 0.9 to 2.3 eV too high. Nine of the alloy channels weren't compared, SiGe among them. The channel's gap, which the barrier for electrons subtracts, is unchecked, as are the density, the permittivity and the bonds.", "properties": {}}, "caveats": ["The potential feels no long-range field, and it sets where the ions near the interface end up, and so the interface's dipole. Melting eight pairs again in r²SCAN moved their mean barriers by up to 0.7 eV, and the standard errors leave that out.", "A stack has a gap if r²SCAN gives it over 0.3 eV at its one k-point. The others are averaged in, and the mean is unsound if they are the majority.", "By our own rule, a cell is partly crystallised if its cations' strongest Bragg peak is over half a perfect crystal's. Glassy ones have 0.15 to 0.4 of it, and some lie between.", "The hybrid's gaps of these glasses can miss those of real films by about 2 eV either way. Silica's is 9.9 eV against a measured 8.9 (Afanas'ev and Stesmans, 2000)."], "against_photoemission": "This very pair wasn't compared. In the check's Ta₂O₅ on Si, the barrier for holes is 0.53 eV above one group's measured value. This design may miss by another amount.", "this_stack": {"electron_barrier_ev": 0.4, "hole_barrier_ev": 4.536, "r2scan_gap_at_one_k_point_ev": 0.396}, "mean_of_all_stacks": {"electron_barrier_ev": 0.828, "hole_barrier_ev": 4.109, "percent_with_a_gap": 90.0}, "partly_crystallised": false, "strongest_bragg_peak_of_the_cations": 0.263, "mean_atom_of_the_channel_faces": {"bonds_to_insulator_anions": 2.0, "bonds_to_insulator_cations": 0.0, "bonds_along_the_face": 0.0, "share_with_under_four_bonds": 0.0}, "largest_force_left_ev_angstrom": 0.142, "quench_ps": 14.7, "structure_from_learned_potential": {"lattice_angstrom": [[10.88, 0.0, 0.0], [0.0, 10.88, 0.0], [0.0, 0.0, 32.346]], "sites_fractional": [["Si", 0.0179, 0.0309, 0.4211], ["Si", 0.2255, 0.2421, 0.4153], ["Si", 0.0294, 0.5135, 0.4175], ["Si", 0.2247, 0.7276, 0.4194], ["Si", 0.507, 0.0218, 0.4245], ["Si", 0.727, 0.2167, 0.4218], ["Si", 0.5111, 0.5201, 0.4295], ["Si", 0.7132, 0.7347, 0.4244], ["Si", 0.1257, 0.3798, 0.3717], ["Si", 0.3727, 0.1266, 0.379], ["Si", 0.1199, 0.8768, 0.3802], ["Si", 0.3756, 0.6214, 0.381], ["Si", 0.6201, 0.3745, 0.3847], ["Si", 0.8672, 0.119, 0.3774], ["Si", 0.6125, 0.8757, 0.3807], ["Si", 0.8691, 0.6263, 0.3839], ["Si", 0.9941, 0.2477, 0.3356], ["Si", 0.2497, 0.9977, 0.3373], ["Si", 0.9937, 0.7499, 0.3385], ["Si", 0.2561, 0.5034, 0.3347], ["Si", 0.4999, 0.2529, 0.3381], ["Si", 0.7445, 0.9926, 0.3367], ["Si", 0.4954, 0.7486, 0.3373], ["Si", 0.7478, 0.4977, 0.3398], ["Si", 0.125, 0.125, 0.2943], ["Si", 0.375, 0.375, 0.2943], ["Si", 0.125, 0.625, 0.2943], ["Si", 0.375, 0.875, 0.2943], ["Si", 0.625, 0.125, 0.2943], ["Si", 0.875, 0.375, 0.2943], ["Si", 0.625, 0.625, 0.2943], ["Si", 0.875, 0.875, 0.2943], ["Si", 0.0, 0.0, 0.2523], ["Si", 0.25, 0.25, 0.2523], ["Si", 0.0, 0.5, 0.2523], ["Si", 0.25, 0.75, 0.2523], ["Si", 0.5, 0.0, 0.2523], ["Si", 0.75, 0.25, 0.2523], ["Si", 0.5, 0.5, 0.2523], ["Si", 0.75, 0.75, 0.2523], ["Si", 0.125, 0.375, 0.2102], ["Si", 0.375, 0.125, 0.2102], ["Si", 0.125, 0.875, 0.2102], ["Si", 0.375, 0.625, 0.2102], ["Si", 0.625, 0.375, 0.2102], ["Si", 0.875, 0.125, 0.2102], ["Si", 0.625, 0.875, 0.2102], ["Si", 0.875, 0.625, 0.2102], ["Si", 0.0, 0.25, 0.1682], ["Si", 0.25, 0.0, 0.1682], ["Si", 0.0, 0.75, 0.1682], ["Si", 0.25, 0.5, 0.1682], ["Si", 0.5, 0.25, 0.1682], ["Si", 0.75, 0.0, 0.1682], ["Si", 0.5, 0.75, 0.1682], ["Si", 0.75, 0.5, 0.1682], ["Si", 0.125, 0.125, 0.1261], ["Si", 0.375, 0.375, 0.1261], ["Si", 0.125, 0.625, 0.1261], ["Si", 0.375, 0.875, 0.1261], ["Si", 0.625, 0.125, 0.1261], ["Si", 0.875, 0.375, 0.1261], ["Si", 0.625, 0.625, 0.1261], ["Si", 0.875, 0.875, 0.1261], ["Si", 0.9961, 0.004, 0.0806], ["Si", 0.2516, 0.2488, 0.0849], ["Si", 0.0006, 0.5008, 0.0833], ["Si", 0.246, 0.7536, 0.0808], ["Si", 0.4994, 0.9993, 0.0836], ["Si", 0.7543, 0.249, 0.0831], ["Si", 0.492, 0.5078, 0.0857], ["Si", 0.75, 0.7525, 0.086], ["Si", 0.131, 0.376, 0.0428], ["Si", 0.3756, 0.1248, 0.0419], ["Si", 0.1163, 0.8739, 0.0365], ["Si", 0.376, 0.63, 0.0387], ["Si", 0.6233, 0.383, 0.0489], ["Si", 0.8776, 0.1374, 0.0345], ["Si", 0.6308, 0.8773, 0.0431], ["Si", 0.8729, 0.6307, 0.0443], ["Si", 0.036, 0.2481, 0.9934], ["Si", 0.2271, 0.0262, 0.9995], ["Si", 0.9601, 0.7648, 0.9946], ["Si", 0.2792, 0.4709, 0.0004], ["Si", 0.4932, 0.2742, 0.0059], ["Si", 0.7645, 0.9839, 0.9975], ["Si", 0.5348, 0.7301, 0.0009], ["Si", 0.7292, 0.519, 0.0064], ["O", 0.1692, 0.905, 0.72], ["Ta", 0.0554, 0.0173, 0.5264], ["Ta", 0.9382, 0.6085, 0.6364], ["O", 0.1245, 0.6225, 0.4324], ["Ta", 0.6663, 0.6574, 0.597], ["Ta", 0.6357, 0.2353, 0.8213], ["O", 0.1401, 0.8651, 0.5243], ["O", 0.4386, 0.4732, 0.6911], ["O", 0.2324, 0.1033, 0.7517], ["Ga", 0.8676, 0.3869, 0.9268], ["O", 0.3549, 0.3313, 0.629], ["O", 0.5818, 0.3606, 0.7886], ["O", 0.4746, 0.069, 0.91], ["O", 0.4398, 0.9714, 0.4669], ["O", 0.8982, 0.1883, 0.6597], ["O", 0.614, 0.5381, 0.733], ["O", 0.2837, 0.9875, 0.8738], ["O", 0.0234, 0.3454, 0.8694], ["O", 0.3883, 0.3717, 0.9919], ["Ta", 0.6796, 0.8894, 0.8535], ["Ga", 0.3573, 0.1467, 0.8758], ["O", 0.5585, 0.7867, 0.6232], ["Ta", 0.1877, 0.8431, 0.8616], ["Ta", 0.7348, 0.9014, 0.5181], ["O", 0.2967, 0.9642, 0.9604], ["O", 0.0696, 0.0346, 0.584], ["O", 0.2319, 0.7103, 0.8228], ["O", 0.7954, 0.2389, 0.9176], ["O", 0.747, 0.8177, 0.4664], ["O", 0.6161, 0.6272, 0.4391], ["O", 0.4393, 0.5488, 0.8007], ["O", 0.9806, 0.9612, 0.6669], ["O", 0.2794, 0.7876, 0.4619], ["O", 0.5844, 0.2702, 0.8754], ["Ta", 0.505, 0.405, 0.6421], ["O", 0.8839, 0.9494, 0.5383], ["Ta", 0.98, 0.3122, 0.8146], ["O", 0.6835, 0.5492, 0.5523], ["O", 0.2748, 0.506, 0.7535], ["O", 0.0614, 0.1659, 0.8076], ["Ta", 0.5771, 0.1872, 0.556], ["O", 0.4941, 0.8051, 0.9595], ["O", 0.7204, 0.2629, 0.5378], ["O", 0.0327, 0.2178, 0.5264], ["Ga", 0.9446, 0.722, 0.7806], ["O", 0.4061, 0.2893, 0.7413], ["O", 0.381, 0.876, 0.5543], ["Ga", 0.3512, 0.3665, 0.4995], ["O", 0.5698, 0.2357, 0.9648], ["O", 0.2247, 0.0651, 0.5041], ["O", 0.9847, 0.0059, 0.4692], ["O", 0.8483, 0.689, 0.5961], ["O", 0.2703, 0.2993, 0.4576], ["O", 0.6934, 0.0588, 0.8635], ["O", 0.222, 0.4057, 0.538], ["Ta", 0.609, 0.9654, 0.7451], ["Ta", 0.0312, 0.8108, 0.6964], ["O", 0.4493, 0.2537, 0.5272], ["Ta", 0.451, 0.9085, 0.607], ["O", 0.8256, 0.3979, 0.6088], ["O", 0.525, 0.5459, 0.6113], ["O", 0.7002, 0.0205, 0.9536], ["O", 0.132, 0.1344, 0.9836], ["Ga", 0.2168, 0.2936, 0.6556], ["Ta", 0.8221, 0.3486, 0.6617], ["O", 0.3047, 0.7713, 0.9004], ["O", 0.8729, 0.7361, 0.6858], ["O", 0.4408, 0.0148, 0.7335], ["Ga", 0.2884, 0.012, 0.699], ["O", 0.8106, 0.2745, 0.8208], ["O", 0.6597, 0.3477, 0.6764], ["O", 0.963, 0.6935, 0.9511], ["O", 0.8004, 0.6674, 0.7604], ["Ta", 0.082, 0.0243, 0.7682], ["O", 0.6075, 0.8005, 0.7181], ["Ta", 0.4066, 0.8979, 0.92], ["O", 0.0976, 0.2709, 0.6122], ["Ga", 0.8693, 0.0587, 0.6975], ["Ga", 0.7711, 0.4117, 0.5537], ["O", 0.6636, 0.7917, 0.5538], ["Ta", 0.0981, 0.4769, 0.74], ["Ta", 0.0769, 0.372, 0.5639], ["O", 0.5312, 0.85, 0.876], ["O", 0.5825, 0.2893, 0.6032], ["O", 0.114, 0.1453, 0.4243], ["O", 0.2536, 0.2549, 0.9001], ["O", 0.1494, 0.3926, 0.6938], ["O", 0.8051, 0.2547, 0.4618], ["O", 0.6642, 0.8785, 0.7947], ["O", 0.2235, 0.4849, 0.9542], ["O", 0.8689, 0.8817, 0.9872], ["O", 0.8456, 0.5247, 0.8953], ["Ta", 0.1645, 0.4047, 0.9056], ["O", 0.5289, 0.0536, 0.5973], ["O", 0.7981, 0.4318, 0.9751], ["Ta", 0.3023, 0.9134, 0.5021], ["O", 0.0875, 0.5639, 0.8927], ["O", 0.6201, 0.1168, 0.4364], ["O", 0.7974, 0.7913, 0.8769], ["O", 0.7119, 0.0175, 0.7028], ["O", 0.0409, 0.5113, 0.6005], ["O", 0.964, 0.8707, 0.752], ["Ta", 0.4651, 0.4504, 0.7501], ["Ta", 0.2729, 0.5474, 0.8162], ["O", 0.4333, 0.1642, 0.8241], ["O", 0.9195, 0.4801, 0.682], ["O", 0.9503, 0.1077, 0.7422], ["O", 0.1931, 0.128, 0.6679], ["O", 0.6348, 0.0372, 0.524], ["O", 0.3506, 0.9338, 0.652], ["O", 0.1161, 0.9263, 0.8134], ["O", 0.0049, 0.4254, 0.4557], ["O", 0.6318, 0.6216, 0.9871], ["O", 0.2876, 0.4632, 0.8653], ["O", 0.9617, 0.3783, 0.7572], ["O", 0.1187, 0.45, 0.8021], ["Ga", 0.0541, 0.1004, 0.6341], ["O", 0.9281, 0.4216, 0.5326], ["Ta", 0.647, 0.1581, 0.9197], ["Ta", 0.9454, 0.6643, 0.8909], ["Ta", 0.7097, 0.6647, 0.7127], ["O", 0.9725, 0.677, 0.8313], ["O", 0.0235, 0.3296, 0.9494], ["O", 0.6272, 0.1102, 0.7776], ["O", 0.0552, 0.6494, 0.7374], ["Ga", 0.9412, 0.306, 0.4867], ["O", 0.4514, 0.477, 0.4728], ["Ga", 0.3857, 0.1511, 0.7708], ["O", 0.0794, 0.7063, 0.6516], ["O", 0.7263, 0.5992, 0.6529], ["O", 0.051, 0.8304, 0.8919]]}, "structure_after_r2scan": {"lattice_angstrom": [[10.88, 0.0, 0.0], [0.0, 10.88, 0.0], [0.0, 0.0, 32.346]], "sites_fractional": [["Si", 0.0192, 0.032, 0.4199], ["Si", 0.2249, 0.2412, 0.4147], ["Si", 0.032, 0.5154, 0.4165], ["Si", 0.2288, 0.7261, 0.4177], ["Si", 0.5122, 0.0237, 0.4228], ["Si", 0.73, 0.219, 0.4205], ["Si", 0.5157, 0.5191, 0.4272], ["Si", 0.7166, 0.7322, 0.4222], ["Si", 0.1271, 0.3801, 0.3714], ["Si", 0.3723, 0.1256, 0.379], ["Si", 0.1237, 0.8788, 0.3804], ["Si", 0.3779, 0.6203, 0.3801], ["Si", 0.6231, 0.3749, 0.3838], ["Si", 0.8687, 0.1191, 0.3769], ["Si", 0.6156, 0.8758, 0.3802], ["Si", 0.8716, 0.6261, 0.3832], ["Si", 0.9955, 0.2482, 0.3352], ["Si", 0.2507, 0.9982, 0.3366], ["Si", 0.9959, 0.7511, 0.3384], ["Si", 0.2567, 0.5035, 0.3341], ["Si", 0.5001, 0.253, 0.3379], ["Si", 0.7454, 0.9934, 0.336], ["Si", 0.4968, 0.7491, 0.3368], ["Si", 0.7492, 0.4985, 0.339], ["Si", 0.125, 0.125, 0.2943], ["Si", 0.375, 0.375, 0.2943], ["Si", 0.125, 0.625, 0.2943], ["Si", 0.375, 0.875, 0.2943], ["Si", 0.625, 0.125, 0.2943], ["Si", 0.875, 0.375, 0.2943], ["Si", 0.625, 0.625, 0.2943], ["Si", 0.875, 0.875, 0.2943], ["Si", 0.0, 0.0, 0.2523], ["Si", 0.25, 0.25, 0.2523], ["Si", 0.0, 0.5, 0.2523], ["Si", 0.25, 0.75, 0.2523], ["Si", 0.5, 0.0, 0.2523], ["Si", 0.75, 0.25, 0.2523], ["Si", 0.5, 0.5, 0.2523], ["Si", 0.75, 0.75, 0.2523], ["Si", 0.125, 0.375, 0.2102], ["Si", 0.375, 0.125, 0.2102], ["Si", 0.125, 0.875, 0.2102], ["Si", 0.375, 0.625, 0.2102], ["Si", 0.625, 0.375, 0.2102], ["Si", 0.875, 0.125, 0.2102], ["Si", 0.625, 0.875, 0.2102], ["Si", 0.875, 0.625, 0.2102], ["Si", 0.0, 0.25, 0.1682], ["Si", 0.25, 0.0, 0.1682], ["Si", 0.0, 0.75, 0.1682], ["Si", 0.25, 0.5, 0.1682], ["Si", 0.5, 0.25, 0.1682], ["Si", 0.75, 0.0, 0.1682], ["Si", 0.5, 0.75, 0.1682], ["Si", 0.75, 0.5, 0.1682], ["Si", 0.125, 0.125, 0.1261], ["Si", 0.375, 0.375, 0.1261], ["Si", 0.125, 0.625, 0.1261], ["Si", 0.375, 0.875, 0.1261], ["Si", 0.625, 0.125, 0.1261], ["Si", 0.875, 0.375, 0.1261], ["Si", 0.625, 0.625, 0.1261], ["Si", 0.875, 0.875, 0.1261], ["Si", 0.9979, 0.0014, 0.0804], ["Si", 0.2535, 0.2466, 0.0847], ["Si", 0.0024, 0.499, 0.0836], ["Si", 0.2475, 0.7516, 0.081], ["Si", 0.5012, 0.9975, 0.0839], ["Si", 0.7562, 0.2467, 0.0834], ["Si", 0.4938, 0.5049, 0.0858], ["Si", 0.7527, 0.7501, 0.0861], ["Si", 0.1314, 0.3731, 0.0426], ["Si", 0.3777, 0.1212, 0.0416], ["Si", 0.1187, 0.8704, 0.0361], ["Si", 0.3762, 0.6266, 0.0387], ["Si", 0.6253, 0.3794, 0.0491], ["Si", 0.8786, 0.1336, 0.0342], ["Si", 0.6321, 0.8745, 0.0435], ["Si", 0.8753, 0.6272, 0.044], ["Si", 0.0392, 0.2414, 0.9942], ["Si", 0.2302, 0.0219, 0.9995], ["Si", 0.963, 0.7609, 0.9951], ["Si", 0.2821, 0.4646, 0.0011], ["Si", 0.4953, 0.2706, 0.0068], ["Si", 0.7679, 0.9771, 0.9982], ["Si", 0.5376, 0.7251, 0.0026], ["Si", 0.7303, 0.5158, 0.0073], ["O", 0.1717, 0.895, 0.7176], ["Ta", 0.0618, 0.0031, 0.5234], ["Ta", 0.9623, 0.5871, 0.6341], ["O", 0.1267, 0.6243, 0.4318], ["Ta", 0.6657, 0.6411, 0.5969], ["Ta", 0.6457, 0.2157, 0.822], ["O", 0.1466, 0.8544, 0.5208], ["O", 0.4537, 0.4619, 0.6906], ["O", 0.2438, 0.0887, 0.7499], ["Ga", 0.8686, 0.3798, 0.9282], ["O", 0.3623, 0.3175, 0.6299], ["O", 0.5915, 0.3388, 0.7884], ["O", 0.4782, 0.0602, 0.9094], ["O", 0.4459, 0.9712, 0.4656], ["O", 0.9053, 0.1729, 0.658], ["O", 0.6285, 0.5158, 0.7352], ["O", 0.2895, 0.9743, 0.8716], ["O", 0.0319, 0.3308, 0.8677], ["O", 0.393, 0.3686, 0.9912], ["Ta", 0.6864, 0.8769, 0.8544], ["Ga", 0.3608, 0.1344, 0.8747], ["O", 0.5601, 0.7767, 0.6206], ["Ta", 0.1955, 0.8281, 0.8606], ["Ta", 0.7439, 0.886, 0.5175], ["O", 0.2975, 0.9596, 0.9594], ["O", 0.0773, 0.0229, 0.5817], ["O", 0.2474, 0.695, 0.822], ["O", 0.7956, 0.233, 0.9179], ["O", 0.7543, 0.8101, 0.4651], ["O", 0.6186, 0.6272, 0.438], ["O", 0.4492, 0.5279, 0.7995], ["O", 0.9833, 0.9458, 0.6642], ["O", 0.2919, 0.7796, 0.4604], ["O", 0.5886, 0.2583, 0.8742], ["Ta", 0.5109, 0.397, 0.6396], ["O", 0.8928, 0.9323, 0.5378], ["Ta", 0.9894, 0.2965, 0.8135], ["O", 0.6897, 0.5301, 0.5535], ["O", 0.2861, 0.4773, 0.7534], ["O", 0.0736, 0.1516, 0.8057], ["Ta", 0.588, 0.175, 0.554], ["O", 0.4954, 0.8002, 0.9608], ["O", 0.7368, 0.2444, 0.539], ["O", 0.0426, 0.2074, 0.523], ["Ga", 0.956, 0.7056, 0.7799], ["O", 0.4239, 0.2667, 0.7381], ["O", 0.3866, 0.8736, 0.5531], ["Ga", 0.3662, 0.3586, 0.4966], ["O", 0.5708, 0.2301, 0.9649], ["O", 0.2282, 0.055, 0.5014], ["O", 0.9838, 0.9998, 0.4681], ["O", 0.8523, 0.6608, 0.599], ["O", 0.274, 0.2961, 0.4571], ["O", 0.6986, 0.0477, 0.8631], ["O", 0.2384, 0.3904, 0.5369], ["Ta", 0.6161, 0.9448, 0.7455], ["Ta", 0.0315, 0.7986, 0.6944], ["O", 0.464, 0.2431, 0.5239], ["Ta", 0.4576, 0.9032, 0.6054], ["O", 0.8334, 0.3821, 0.6074], ["O", 0.5155, 0.5365, 0.6069], ["O", 0.7015, 0.0128, 0.9539], ["O", 0.1357, 0.1298, 0.9827], ["Ga", 0.2202, 0.2811, 0.6539], ["Ta", 0.8267, 0.3324, 0.66], ["O", 0.3098, 0.7605, 0.9007], ["O", 0.8786, 0.7172, 0.6843], ["O", 0.4484, 0.9924, 0.733], ["Ga", 0.2935, 0.0009, 0.6975], ["O", 0.8201, 0.2555, 0.8196], ["O", 0.6651, 0.3295, 0.674], ["O", 0.9688, 0.6873, 0.9512], ["O", 0.8146, 0.6474, 0.7591], ["Ta", 0.0925, 0.0091, 0.7665], ["O", 0.6137, 0.779, 0.7196], ["Ta", 0.4094, 0.8888, 0.9208], ["O", 0.1056, 0.2569, 0.6095], ["Ga", 0.8755, 0.0445, 0.6958], ["Ga", 0.7847, 0.3978, 0.5512], ["O", 0.6784, 0.7739, 0.554], ["Ta", 0.1095, 0.4621, 0.7393], ["Ta", 0.0906, 0.3519, 0.5594], ["O", 0.5387, 0.8401, 0.8774], ["O", 0.5871, 0.2832, 0.6005], ["O", 0.1057, 0.1544, 0.4276], ["O", 0.2583, 0.2435, 0.8995], ["O", 0.153, 0.3874, 0.69], ["O", 0.8078, 0.2589, 0.4612], ["O", 0.6714, 0.8623, 0.7956], ["O", 0.2257, 0.4742, 0.9542], ["O", 0.8707, 0.8757, 0.9854], ["O", 0.8536, 0.5149, 0.8948], ["Ta", 0.1682, 0.3924, 0.9063], ["O", 0.5432, 0.0455, 0.5972], ["O", 0.7982, 0.4286, 0.9752], ["Ta", 0.3126, 0.9064, 0.4995], ["O", 0.094, 0.5523, 0.8923], ["O", 0.6219, 0.1211, 0.4361], ["O", 0.8059, 0.7802, 0.8773], ["O", 0.7208, 0.9975, 0.7038], ["O", 0.0586, 0.4944, 0.5984], ["O", 0.9717, 0.8541, 0.7503], ["Ta", 0.4776, 0.4291, 0.7494], ["Ta", 0.2836, 0.5306, 0.8161], ["O", 0.4383, 0.1495, 0.8232], ["O", 0.9195, 0.4705, 0.6789], ["O", 0.9593, 0.0902, 0.7403], ["O", 0.1927, 0.117, 0.6674], ["O", 0.6428, 0.0217, 0.5237], ["O", 0.3557, 0.9296, 0.6502], ["O", 0.1236, 0.9095, 0.8111], ["O", 0.0101, 0.4308, 0.4562], ["O", 0.6341, 0.6184, 0.9873], ["O", 0.294, 0.4514, 0.8657], ["O", 0.9733, 0.3624, 0.7555], ["O", 0.1269, 0.4367, 0.8016], ["Ga", 0.0596, 0.0878, 0.6314], ["O", 0.9412, 0.4095, 0.5315], ["Ta", 0.6484, 0.1502, 0.9211], ["Ta", 0.9529, 0.6551, 0.8917], ["Ta", 0.7164, 0.6446, 0.7125], ["O", 0.9847, 0.6709, 0.8315], ["O", 0.0258, 0.3208, 0.9489], ["O", 0.63, 0.0908, 0.7779], ["O", 0.0666, 0.6328, 0.7364], ["Ga", 0.9549, 0.2972, 0.4814], ["O", 0.4617, 0.4736, 0.4715], ["Ga", 0.4003, 0.1315, 0.7693], ["O", 0.0924, 0.6936, 0.6511], ["O", 0.7022, 0.5841, 0.654], ["O", 0.0605, 0.8209, 0.8916]]}, "definitions": "The barrier for holes is the channel's valence edge less the insulator's, and that for electrons is the insulator's conduction edge less the channel's. By our own rule, the glass's valence edge passes over one filled level for every 20 anions, which in oxides usually puts it 0.2 to 0.7 eV under the highest, and with nitrogen can put it further. Its conduction edge passes over up to as many empty levels that are spread over fewer than ten atoms.", "run_times": ["r²SCAN and HSE06 on the channel's crystal in our DFT code (8 atoms): 26 s on 16 vCPUs (Intel Xeon).", "melt, quench and vibrations of the glass with PET-MAD, 6 runs (96 atoms): 1,334 to 1,470 s each on 4 vCPUs (AMD EPYC).", "r²SCAN relaxation of the glass in our DFT code, 6 runs (96 atoms): 262 to 1,346 s each on 16 vCPUs (Intel Xeon).", "levels of the glass in our DFT code, once with HSE06 and twice with dielectric-dependent PBE0, 6 runs (96 atoms): 199 to 404 s each on 16 vCPUs (AMD EPYC).", "melt and quench of the insulator on the channel with PET-MAD, 10 runs (219 atoms): 536 to 1,409 s each on 16 vCPUs (AMD EPYC, Intel Xeon).", "r²SCAN relaxation of the stack in our DFT code, 10 runs (219 atoms): 137 to 430 s each on 16 vCPUs (AMD EPYC, Intel Xeon)."]}